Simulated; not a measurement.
{"formula": "MgP2O6", "space_group": "C2/c", "property": "effective masses", "method": {"name": "r²SCAN without spin–orbit coupling or phonons, as the bare bands' conductivity masses, averaged over each edge's carriers at 300 K", "program": "The DFT code and BoltzTraP2 26.3.1"}, "notes": ["A carrier's mass is the harmonic mean over directions.", "The distance to the next band is the least at one k-point, among the states within 0.1 eV of the edge.", "Values are capped at 50 mₑ. A heavier mass is only rough, and the interpolation's noise can make it far too light.", "The remaining notes are on the crystal's structure and ground state.", "A crystal with this formula and space group has been made, but this one began from another, predicted structure, and needn't have the same arrangement of atoms.", "The gap in r²SCAN is typically 20 to 30% too narrow, by our tests."], "caution": "Some of these results are doubtful; see the notes after them.", "structure": {"cell": {"a": 9.679, "b": 8.827, "c": 4.992, "beta": 107.96}, "sites": [["Mg", "4e", 0, 0.11, 0.25], ["P", "8f", 0.2122, 0.4101, 0.2402], ["O", "8f", 0.1255, 0.0714, 0.6592], ["O", "8f", 0.1484, 0.2564, 0.199], ["O", "8f", 0.1465, 0.4983, 0.454]], "relaxed_in": "r²SCAN", "starting_structure": "a calculated one from the Alexandria database"}, "values": {"electron_mass_mₑ": 0.51, "electron_masses_by_direction_mₑ": {"along c": 0.42, "along b": 0.54, "normal to the bc plane": 0.62}, "electron_density_of_states_mass_mₑ": 0.51, "effective_density_of_conduction_states_at_300_K_per_cm3": 9.2e+18, "conduction_bottom_at": "Γ", "distance_to_the_next_conduction_band_eV": 1.11, "hole_mass_mₑ": 3.2, "hole_masses_by_direction_mₑ": {"along c": 1.4, "along b": 4.1, "normal to the bc plane": "over 50"}, "hole_density_of_states_mass_mₑ": 5.6, "effective_density_of_valence_states_at_300_K_per_cm3": 3.3e+20, "valence_top_at": "Γ", "distance_to_the_next_valence_band_eV": 0.04}, "ground_state": {"method": "r²SCAN", "program": "dft", "energy_above_hull_meV_per_atom": 0, "magnetic_order": "none"}, "notes_on_the_results": {"notes": ["Holes, whose edge lies at Γ: 1.43 mₑ along c, 4.11 along b and 160 normal to the bc plane, with a harmonic mean of 3.16. Their density-of-states mass, with all bands and valleys, is 5.55 mₑ. At the edge's own wavevector, the next band lies 0.21 eV lower. Among the states within 0.1 eV of the edge, that vertical distance falls to about 0.04 eV."], "on_the_method": {"known_error": "We have no test on bands as narrow as its holes', whose masses depend strongly on the functional, and whose real carriers often hop as small polarons, while in our tests the electrons' masses of 12 semiconductors were 8% off HSE06's."}}, "run_times": {"this_property": ["r²SCAN single point with band energies, 5 runs (18 atoms, 48 k-points): from 9 s (bands at 84 k-points) to 25 s (bands at 320 k-points) on 16 vCPUs, summing to 92 s.", "BoltzTraP2, band interpolation and Boltzmann transport (18 atoms, 5 bands, 607 irreducible k-points): 7 s on 4 vCPUs (Intel Xeon).", "Together these used 25 vCPU-minutes."]}}